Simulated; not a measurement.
{"formula": "C31H32BrN3O3", "space_group": "P1", "property": "spin–orbit splittings at the band edges", "method": {"name": "r²SCAN with spin–orbit coupling", "program": "dft", "known_error": "In our tests on 11 semiconductors with no atom heavier than tellurium, r²SCAN's split-off energies were typically 5% under the measured ones (in Carrier and Wei, arXiv:cond-mat/0403409), while its gaps are usually too narrow, and its spin splittings have had only one test against measurement (Sakano et al., arXiv:1205.3005)."}, "notes": ["The bands, and so the gap, were made self-consistent with spin–orbit coupling, with no atom moved.", "Coordinates of k are in the reciprocal axes of the conventional cell.", "The remaining notes are on the crystal's structure and ground state.", "In a crystal of molecules, the gap in r²SCAN+rVV10 was typically 35 to 45% narrower than by G₀W₀ in our tests."], "values": {"r²SCAN_gap_without_the_coupling_eV": 3.19, "r²SCAN_gap_with_the_coupling_eV": 3.19, "valence_top_at": "near k = (−0.5, 0.42, 0.08)", "conduction_bottom_at": "near k = (−0.5, 0.25, 0.42)", "valence_spin_splitting_meV": 1, "valence_spin_splitting_coefficient_α_eV_Å": "under 0.05", "conduction_spin_splitting_meV": 0, "conduction_spin_splitting_coefficient_α_eV_Å": "under 0.05"}, "structure": {"cell": {"a": 7.707, "b": 9.279, "c": 9.648, "alpha": 90.07, "beta": 102.97, "gamma": 104.33}, "sites": [["C", "1a", 0, 0, 0], ["C", "1a", 0.0068, 0.2516, 0.4718], ["C", "1a", 0.0964, 0.6088, 0.1713], ["C", "1a", 0.1441, 0.6937, 0.4907], ["C", "1a", 0.1496, 0.3017, 0.7657], ["C", "1a", 0.1681, 0.8165, 0.0071], ["C", "1a", 0.2018, 0.6804, 0.0638], ["C", "1a", 0.2332, 0.4127, 0.2879], ["C", "1a", 0.2714, 0.2931, 0.6646], ["C", "1a", 0.2883, 0.6571, 0.4219], ["C", "1a", 0.3069, 0.3461, 0.4268], ["C", "1a", 0.3314, 0.628, 0.0186], ["C", "1a", 0.3748, 0.9241, 0.3462], ["C", "1a", 0.3869, 0.8439, 0.8771], ["C", "1a", 0.4183, 0.7888, 0.3753], ["C", "1a", 0.4266, 0.707, 0.9209], ["C", "1a", 0.4835, 0.9266, 0.7832], ["C", "1a", 0.4863, 0.0326, 0.2827], ["C", "1a", 0.5572, 0.6547, 0.8675], ["C", "1a", 0.5792, 0.7669, 0.3453], ["C", "1a", 0.5851, 0.2777, 0.0099], ["C", "1a", 0.6103, 0.8747, 0.7309], ["C", "1a", 0.6117, 0.367, 0.1329], ["C", "1a", 0.6438, 0.7377, 0.7731], ["C", "1a", 0.6439, 0.0085, 0.2503], ["C", "1a", 0.6919, 0.8753, 0.2836], ["C", "1a", 0.723, 0.3001, 0.9347], ["C", "1a", 0.7761, 0.4744, 0.1818], ["C", "1a", 0.8863, 0.4092, 0.9832], ["C", "1a", 0.8891, 0.2564, 0.5774], ["C", "1a", 0.9159, 0.4954, 0.1082], ["H", "1a", 0.0089, 0.1348, 0.451], ["H", "1a", 0.065, 0.5905, 0.5238], ["H", "1a", -0.0149, 0.0035, 0.8852], ["H", "1a", 0.0577, 0.6997, 0.2181], ["H", "1a", 0.1118, 0.0929, 0.0546], ["H", "1a", 0.0492, 0.7466, 0.4203], ["H", "1a", 0.1459, 0.4187, 0.7788], ["H", "1a", 0.211, 0.7691, 0.5848], ["H", "1a", 0.2007, 0.2627, 0.8698], ["H", "1a", 0.2506, 0.944, 0.3685], ["H", "1a", 0.2816, 0.177, 0.6532], ["H", "1a", 0.3114, 0.2331, 0.3957], ["H", "1a", 0.3705, 0.6011, 0.4997], ["H", "1a", 0.3626, 0.5256, 0.0575], ["H", "1a", 0.4098, 0.3644, 0.707], ["H", "1a", 0.4484, 0.408, 0.4765], ["H", "1a", 0.4467, 0.1348, 0.2552], ["H", "1a", 0.4527, 0.031, 0.7507], ["H", "1a", 0.4593, 0.1899, 0.9748], ["H", "1a", 0.5027, 0.3529, 0.1893], ["H", "1a", 0.5883, 0.5509, 0.9017], ["H", "1a", 0.6129, 0.6611, 0.3675], ["H", "1a", 0.684, 0.9382, 0.6584], ["H", "1a", 0.7071, 0.2317, 0.8394], ["H", "1a", 0.7279, 0.0927, 0.1986], ["H", "1a", 0.7531, 0.18, 0.5401], ["H", "1a", 0.8142, 0.8552, 0.2577], ["H", "1a", 0.7976, 0.5421, 0.2791], ["H", "1a", 0.872, 1.0041, 1.0278], ["H", "1a", 0.8728, 0.37, 0.5893], ["H", "1a", 0.9459, 0.2925, 0.3709], ["H", "1a", 0.9934, 0.4249, 0.9252], ["O", "1a", 0.0338, 0.8609, 0.0488], ["O", "1a", 0.1958, 0.3381, 0.1746], ["O", "1a", 0.9678, 0.2111, 0.7126], ["N", "1a", 0.1929, 0.3446, 0.5278], ["N", "1a", 0.2047, 0.5507, 0.2954], ["N", "1a", 0.2578, 0.8966, 0.922], ["Br", "1a", 0.8163, 0.6667, 0.6961]], "relaxed_in": "r²SCAN+rVV10", "starting_structure": "a measured one from the Crystallography Open Database"}, "ground_state": {"method": "r²SCAN+rVV10", "program": "dft", "energy_above_hull_meV_per_atom": 206, "magnetic_order": "none"}, "notes_on_the_results": {"notes": ["Without the coupling, neither edge is a threefold level that lies clear of the other bands, so no split-off energy is given.", "Spins at the valence edge: the band's two branches lie 1.4 meV apart. The edge lies 0.078 Å⁻¹ from the zone-boundary point k = (0.5, −0.5, 0), where time reversal makes them meet, and under 1 meV higher than the band there. Near that point they have no splitting that is linear in k, or one with a coefficient under 0.05 eV Å. The fit gives about 0.017, which is too small to be resolved here.", "Spins at the conduction edge: the band's two branches lie within 1 meV of each other. Near the zone-boundary point k = (0.5, 0, −0.5) they have no splitting that is linear in k, or one with a coefficient under 0.05 eV Å.", "The remaining notes are on the crystal's structure and ground state.", "Its volume ends 6% smaller than in the measured structure from which it began. The calculation leaves out thermal and zero-point expansion."]}, "run_times": {"this_property": ["r²SCAN single point, 2 runs (70 atoms): 17 s (18 k-points) and 41 s (72 k-points) on 16 vCPUs (Intel Xeon).", "r²SCAN single point with band energies, 2 runs (70 atoms, 18 k-points): 66 s (bands at 62 k-points) and 68 s (bands at 96 k-points) on 16 vCPUs (Intel Xeon).", "r²SCAN+SOC single point with band energies (70 atoms, 18 k-points, with a search for the band edges over many further k-points): 2.6 min on 16 vCPUs (Intel Xeon).", "Together these used 93 vCPU-minutes."]}}